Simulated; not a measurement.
{"property": "segregation of a dopant, solute or vacancy to a planar fault", "host": "Ru", "host_structure": "fcc", "fault": "intrinsic stacking fault on (1 1 1)", "guest": "Mo on a site of Ru", "series": ["Guests on sites of Ru at the intrinsic stacking fault on (1 1 1) in fcc Ru"], "definition": "A segregation energy is that of the cell with the guest at a site, less that with it at the reference, 12.0 Å from the fault's middle. A negative one means that the fault binds the guest.", "method": "r²SCAN in VASP 6.6.1, with plane waves and PAW, in a fixed periodic cell of 132 sites, in which the faults lie 24 Å apart and the guest 9.3 Å from its images. The learned potential PET-MAD, which knows no charge, relaxed 15 starts, with the guest or its neighbours pushed off each site. r²SCAN relaxed every atom, from each ideal site, with no shake to break a start's symmetry. It took the PAW files Ru and Mo_sv, and our own optimiser moved the atoms. Any Bader charges are critic2's, on VASP's grid, and any moments are within the PAW spheres. The plane waves had a cutoff of 350 eV, with Gaussian smearing of 0.2 eV, and energies are taken to zero width. It was relaxed on 4×4×1 k-points, and its energy is on 7×7×2. Each final structure was run with and without spin, on the coarser mesh, and the lower state kept. PBEsol and RPBE repeated the main sites as single points on r²SCAN's structures, at 350 and 350 eV. The structures were scaled by 0.993 for PBEsol and 1.009 for RPBE, which brings the pure host to that functional's own volume. There is no spin–orbit coupling, and no vibration or temperature. Neighbours are listed out to 3.27 Å, or to 1.22 times the nearest one's distance if that is more. The clean fault's and the perfect crystal's values are from smaller cells, with their own meshes and cutoffs.", "known_errors": "No segregation energy has been checked directly. The changes that they imply in an intrinsic fault's energy missed their check against four measured alloys of Cu and Ag, with 5 to 10% of solute: all fell, as measured, but the median error was 75% (8 mJ/m²), and the three of Cu fell too far. Wider or longer cells, or denser k-meshes, moved the energies of ten substitutional solutes in nonmagnetic elemental metals by 0.005 eV (5%) on average, and at most by 0.02. Larger cells weren't tried in compounds. A search with three times the starts and no symmetry changed one of 13 cases drawn at random, none of them an interstitial, by over 0.01 eV. That was Ni in TiN, by 0.06, which can leave its site in several directions. A metal's expansion is an estimate, corrected by the finer mesh's stress and a guessed stiffness, and can differ by 0.05 Å from its relaxed structure's. Any checks and tests that are quoted were made in another program, our DFT code, on like cells. On six nonmagnetic solutes in metals, the two programs' segregation energies differed on average by 0.005 eV (6%) in r²SCAN, and 0.006 (9%) in PBEsol and RPBE.", "segregation_energy_on_the_site_nearest_the_fault's_middle_eV": {"r2SCAN": -0.012, "PBEsol": -0.01, "RPBE": -0.016}, "agreement": "A method is within 0.01 of zero, so the sign is unsure. They span 0.006, or 47% of their mean size.", "lowest_site_near_the_fault": {"height_ang": -5.43, "segregation_energy_eV": {"r2SCAN": -0.013, "PBEsol": -0.013, "RPBE": -0.012}}, "sites": [{"height_ang": -1.05, "segregation_energy_eV": {"r2SCAN": -0.012, "PBEsol": -0.01, "RPBE": -0.016}, "r2SCAN": {"without_the_guest": {"stacking": "hexagonal", "neighbours_ang": "3 Ru at 2.614, 3 Ru at 2.658, 6 Ru at 2.677"}, "neighbours_ang": "3 Ru at 2.622, 9 Ru at 2.685", "move_off_the_site_ang": 0.0, "bader_charge_e": 0.9, "segregation_on_the_coarser_mesh_eV": -0.049}}, {"height_ang": -3.22, "segregation_energy_eV": {"r2SCAN": 0.006, "PBEsol": -0.001, "RPBE": 0.003}, "r2SCAN": {"without_the_guest": {"stacking": "cubic", "neighbours_ang": "3 Ru at 2.658, 6 Ru at 2.677, 3 Ru at 2.696"}, "neighbours_ang": "3 Ru at 2.681, 6 Ru at 2.691, 3 Ru at 2.696", "move_off_the_site_ang": 0.02, "bader_charge_e": 0.8, "segregation_on_the_coarser_mesh_eV": -0.012}}, {"height_ang": -5.43, "segregation_energy_eV": {"r2SCAN": -0.013, "PBEsol": -0.013, "RPBE": -0.012}, "r2SCAN": {"without_the_guest": {"stacking": "cubic", "neighbours_ang": "3 Ru at 2.666, 6 Ru at 2.677, 3 Ru at 2.696"}, "neighbours_ang": "3 Ru at 2.679, 6 Ru at 2.687, 3 Ru at 2.716", "move_off_the_site_ang": 0.0, "bader_charge_e": 0.8, "segregation_on_the_coarser_mesh_eV": -0.019}}, {"height_ang": -9.79, "segregation_energy_eV": {"r2SCAN": 0.012}, "r2SCAN": {"without_the_guest": {"stacking": "cubic", "neighbours_ang": "9 Ru at 2.676, 3 Ru at 2.682"}, "neighbours_ang": "9 Ru at 2.689, 3 Ru at 2.696", "move_off_the_site_ang": 0.0, "bader_charge_e": 0.8, "segregation_on_the_coarser_mesh_eV": 0.006}}, {"height_ang": -11.97, "role": "the reference", "stands_at_eV": 0.0, "r2SCAN": {"without_the_guest": {"stacking": "cubic", "neighbours_ang": "12 Ru at 2.676"}, "neighbours_ang": "6 Ru at 2.688, 6 Ru at 2.693", "move_off_the_site_ang": 0.0, "bader_charge_e": 0.8}}], "change_in_the_fault's_energy_for_each_percent_of_those_sites_mJ_per_m2": {"about": "It's an estimate for dilute guests spread at random, with no segregation. One part sums the energies on the 6 atomic planes of Ru nearest the fault, and is uncertain by about 1.9, from the reference alone. The other is from the fault's own stress, as each per cent changes the lattice by +0.053%, taken as alike along all axes.", "r2SCAN": -4.7, "its_parts": {"from_the_sites": -1.0, "from_the_lattice": -3.8}}, "relaxation_volume_at_the_reference_from_the_cell's_pressure_r2SCAN_ang3": 2.2, "clean_fault_r2SCAN": {"energy_mJ_per_m2": -605, "expansion_along_the_normal_ang": -0.1, "volume_for_each_site_ang3": 13.51}, "perfect_crystal_r2SCAN": {"space_group": "Fm-3m (225)", "unstrained_cell_to_which_the_indices_refer": {"a_ang": 3.786, "b_ang": 3.786, "c_ang": 3.786, "alpha": 90.0, "beta": 90.0, "gamma": 90.0}, "bulk_modulus_at_fixed_shape_and_sites_GPa": 333}, "structures_r2SCAN": {"about": "The atoms are those nearest the guest, in Å from it, with z along the fault's normal.", "cell_ang": [[8.031, -4.637, 0.0], [0.0, 9.273, 0.0], [0.0, 0.0, 23.945]], "at_a_height_of_-1.05_ang": ["Mo 0.000 0.000 0.000", "Ru 1.347 0.778 2.111", "Ru 0.000 -1.556 2.111", "Ru -1.347 0.778 2.111", "Ru 1.351 0.780 -2.182", "Ru 0.000 -1.560 -2.182", "Ru -1.351 0.780 -2.182", "Ru 1.339 2.329 -0.004", "Ru 2.686 -0.005 -0.004", "Ru -1.347 -2.324 -0.004", "Ru 1.347 -2.324 -0.004", "Ru -2.686 -0.005 -0.004", "Ru -1.339 2.329 -0.004", "Ru -2.674 -1.544 2.107", "Ru 2.674 -1.544 2.107", "Ru 0.000 3.088 2.107", "Ru -2.672 -1.543 -2.167", "Ru 2.672 -1.543 -2.167", "Ru 0.000 3.085 -2.167", "Ru 0.000 0.000 4.248", "Ru 2.678 3.090 2.108", "Ru 4.015 0.774 2.108", "Ru -1.337 -3.864 2.108", "Ru 1.337 -3.864 2.108", "Ru -4.015 0.774 2.108", "Ru -2.678 3.090 2.108", "Ru 2.680 3.089 -2.165", "Ru 4.015 0.776 -2.165", "Ru -1.335 -3.865 -2.165", "Ru 1.335 -3.865 -2.165"], "at_the_reference": ["Mo 0.000 0.000 0.000", "Ru 1.344 2.328 0.000", "Ru 2.688 0.000 0.000", "Ru -1.344 -2.328 0.000", "Ru 1.344 -2.328 0.000", "Ru -2.688 0.000 0.000", "Ru -1.344 2.328 0.000", "Ru 1.345 0.777 -2.200", "Ru -1.345 -0.777 2.200", "Ru 1.345 -0.777 2.200", "Ru 0.000 -1.553 -2.200", "Ru 0.000 1.553 2.200", "Ru -1.345 0.777 -2.200", "Ru 2.671 1.542 2.183", "Ru -2.671 -1.542 -2.183", "Ru 0.000 -3.085 2.183", "Ru 2.671 -1.542 -2.183", "Ru -2.671 1.542 2.183", "Ru 0.000 3.085 -2.183", "Ru 4.015 2.318 0.000", "Ru 0.000 4.637 0.000", "Ru 4.015 -2.318 0.000", "Ru 2.679 -3.090 2.187", "Ru 1.337 -3.865 -2.187", "Ru -1.337 3.865 2.187", "Ru -2.679 3.090 -2.187", "Ru 1.337 0.772 4.380", "Ru -1.337 -0.772 -4.380", "Ru 0.000 -1.544 4.380", "Ru 1.337 -0.772 -4.380"]}, "run_times": ["r²SCAN relaxation of the perfect crystal, in VASP (1 atoms): 294 s on 16 vCPUs (AMD EPYC).", "r²SCAN relaxation of a fault, with single points of it and of the perfect crystal, in VASP (11 atoms): 1,839 s on 32 vCPUs (AMD EPYC).", "a search of a guest's sites and forms on the learned potential PET-MAD (132 atoms): 59 s on 16 vCPUs (AMD EPYC).", "r²SCAN runs of the wide cell without a guest, in VASP, 2 runs (132 atoms): 3,757 to 8,462 s each on 32 vCPUs (AMD EPYC).", "r²SCAN relaxation and single point of a guest at one site, in VASP, 5 runs (132 atoms): 3,451 to 13,657 s each on 32 vCPUs (AMD EPYC).", "PBEsol search for the perfect crystal's volume, in VASP (1 atoms): 49 s on 16 vCPUs (AMD EPYC).", "PBEsol single points on r²SCAN's structures, in VASP, 4 runs (132 atoms): 2,672 to 3,373 s each on 32 vCPUs (AMD EPYC).", "RPBE search for the perfect crystal's volume, in VASP (1 atoms): 65 s on 16 vCPUs (AMD EPYC).", "RPBE single points on r²SCAN's structures, in VASP, 4 runs (132 atoms): 2,870 to 4,684 s each on 32 vCPUs (AMD EPYC, Intel Xeon)."]}